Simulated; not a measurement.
{"formula": "YFeGe3", "space_group": "I4mm", "property": "Bader charges", "method": {"name": "r²SCAN, with Bader's analysis of the density", "program": "our DFT code", "known_error": "In our tests on over 100 crystals, our DFT code's and VASP's mean charges of an element differed by 0.01 e in the median, and by about 0.3 e at most, in perchlorates, where our DFT code's match a calculation with all the electrons."}, "notes": ["Sites are numbered by element in the order of the structure's list, and are given only where an element's atoms differ by 0.05 e or more.", "A Bader charge is not an oxidation state: in a salt it's usually smaller, and in an alloy it also counts how the atoms share the space.", "Our own script averages the atoms' charges, and gives any maximum of the density on a bond between two like atoms of a non-metal or metalloid to those atoms.", "Electrons between the atoms, as in an electride, count as an atom's unless the density has a maximum there.", "The remaining notes are on the crystal's structure and ground state.", "r²SCAN puts the magnetic metals Cr, Fe and Co too low in energy beside many of their compounds, so one that has been made can seem unstable, most of all where that element is among its competing phases."], "caution": "The crystal's structure or ground state is in some doubt; see the notes after the results.", "structure": {"cell": {"a": 4.244, "c": 9.851}, "sites": [["Y", "2a", 0, 0, 0], ["Fe", "2a", 0, 0, 0.331], ["Ge", "2a", 0, 0, 0.5568], ["Ge", "4b", 0, 0.5, 0.2399]], "relaxed_in": "r²SCAN", "starting_structure": "a calculated one from the Alexandria database"}, "values": {"mean_charges_e": {"Y": 1.72, "Fe": -0.35, "Ge": -0.46}, "charges_of_unlike_sites_e": {"Ge1": -0.74, "Ge2": -0.31}, "mean_basin_volumes_Å3": {"Y": 15.8, "Fe": 14.0, "Ge": 19.6}}, "ground_state": {"method": "r²SCAN", "program": "our DFT code", "energy_above_hull_meV_per_atom": 97, "magnetic_order": "ferromagnetic", "kind_of_order_is_decided_in_this_method": false}, "notes_on_the_results": {"notes": ["The remaining notes are on the crystal's structure and ground state.", "Another structure of this formula, one built by analogy with a form of YNiGe₃, in space group Cmmm, lies 35 meV per atom below the crystal.", "The magnetic order is undecided, since the lowest states are too close to rank with confidence. DFT often gives a metal weak moments that the real one lacks, so this one's may not be real."]}, "run_times": {"this_property": ["Our DFT code, r²SCAN single point with Bader charges, 2 runs (5 atoms, 972 k-points, spin-polarised): 69 s to 3.0 min each on 4 vCPUs (AMD EPYC)."]}}